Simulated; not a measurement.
{"material": "amorphous La₅₈Zr₄₂ oxide", "nominal_atomic_percent": {"La": 21.4, "O": 63.1, "Zr": 15.5}, "how_its_cells_were_made": "The learned potential PET-MAD-S 1.6 cooled 6 melts of about 102 atoms (starting temperature 4000 to 4500 K) at 87 to 99 K/ps, with its pressure corrected to DFT's, to 45% of their starting temperature, and then to 300 K in a few ps. VASP, in r²SCAN+rVV10 without spin, then relaxed each glass's atoms and volume at 0 K. Springs kept the hot anions from pairing. So fast a quench leaves more disorder than a real glass has, and the composition may really crystallise or unmix.", "cells": 6, "density": {"method": "The volume that VASP's r²SCAN+rVV10 gave after the learned potential's quench.", "known_error": "It was 4% from the measured density (root mean square) in 45 oxide glasses and dense films.", "g_per_cm3": 5.92}, "thermal_conductivity": {"method": "Calculated by the harmonic theory of Allen and Feldman, in r²SCAN+rVV10 without spin, by our plane-wave PAW DFT code. That relaxed each cell's atoms again at its volume, to 0.003 eV/Å, and found its force constants by perturbation theory, at 500 eV and Γ. They were interpolated to 4×4×4 wavevectors, with the long-ranged forces of the Born charges. A mode's diffusivity sums its couplings to the others by the heat flux, and we gave that sum's delta function a Gaussian's standard deviation of 0.89 to 0.94 meV, which is four spacings of the lower half of the modes. The modes have Bose–Einstein statistics, and the structure is frozen at every temperature. Anharmonicity, the long free paths of sound waves, any electrons' heat and a film's interfaces are left out.", "known_error": "It usually reads low, and it failed its check on films. For about 55 bulk oxide glasses at room temperature, it gave a median 0.8 of the measured value, and 0.65 to 1.1 for eight in ten. About a quarter of those were measured as diffusivities, which we multiplied by our own heat capacities. For 19 oxide and nitride films the median was 0.8 too, but that range was 0.5 to 1.6, and it predicted the changes between one laboratory's films no better than assuming none. In–Zn and In–Ga–Zn oxides read 0.45 to 0.75, and no oxide of Hf or Zr could be checked. Other temperatures are nearly unchecked, and the cold values can be much lower still, as Si₃N₄'s was at 100 K.", "numerical_tests": "In tests on three to fourteen oxide cells each, other k-points, a higher cutoff or HSE06 moved the value at 300 K by under 2%. Twice the atoms moved Al₂O₃'s by 2%, and SiO₂'s by −1 ± 8%. VASP's force constants, with our own sum, agreed within 3% in two cells.", "cautions": ["Some of these results are doubtful; see the notes after them."], "at_300_k_w_per_m_k": 0.771, "its_standard_error_over_the_cells": 0.01, "by_cell_at_300_k_w_per_m_k": {"1": 0.791, "2": 0.779, "3": 0.72, "4": 0.786, "5": 0.762, "6": 0.787}, "thermal_diffusivity_at_300_k_mm2_per_s": 0.346, "by_temperature_w_per_m_k": {"100 K": 0.421, "150 K": 0.565, "200 K": 0.662, "250 K": 0.727, "300 K": 0.771, "400 K": 0.822, "500 K": 0.85, "600 K": 0.866}, "notes_on_the_results": {"cautions": ["In cell 4, some interpolated modes away from Γ are imaginary, and are left out."]}}, "minimum_thermal_conductivity": {"method": "Cahill and Pohl's formula, for comparison, with the speeds of sound from Voigt's averages of VASP's r²SCAN+rVV10 elastic constants. For those a learned potential proposed how the ions follow a strain.", "known_error": "For about 75 oxides and nitrides, the value at 300 K was a median 1.0 times the measured one, and 0.7 to 1.6 for eight in ten. Such cells' Young's moduli average about a fifth under the measured ones, so the speeds are probably a tenth low.", "longitudinal_and_transverse_speeds_km_per_s": [5.02, 2.49], "at_300_k_w_per_m_k": 0.82, "at_high_temperature_w_per_m_k": 0.91}, "thermodynamics": {"method": "Our harmonic sums over the same r²SCAN+rVV10 modes of our DFT code, at constant volume.", "known_error": "They weren't checked against measurements. They leave out anharmonicity, expansion, the glass transition and the configurational entropy.", "heat_capacity_j_per_g_k": {"100 K": 0.175, "150 K": 0.255, "200 K": 0.311, "250 K": 0.35, "300 K": 0.377, "400 K": 0.409, "500 K": 0.426, "600 K": 0.436}, "vibrational_entropy_at_300_k_j_per_k_and_mole_of_atoms": 23.3, "zero_point_energy_mev_per_atom": 56.7}, "vibrations": {"method": "Our sums over the same harmonic r²SCAN+rVV10 modes and Allen–Feldman diffusivities of our DFT code, with the cells pooled. A participation ratio is 1 where all atoms share a mode's energy equally.", "known_error": "They weren't checked against measurements. In four cells of various glasses, VASP's wavenumbers agreed within about 5 cm⁻¹ (root mean square). So small a cell describes the lowest band poorly, and overstates a localised mode's participation ratio.", "columns": ["per cent of the modes", "their mean diffusivity in mm²/s", "per cent of the conductivity at 300 K", "their mean participation ratio at Γ", "per cent of the infrared intensity at Γ, by the Born charges of every cell"], "by_wavenumber_per_cm": {"0 to 50": [2.5, 0.778, 6.9, 0.19, 0.4], "50 to 100": [9.7, 0.503, 17.1, 0.23, 1.6], "100 to 150": [11.5, 0.412, 16.3, 0.3, 3.6], "150 to 200": [10.3, 0.34, 11.7, 0.39, 7.6], "200 to 250": [9.9, 0.278, 8.9, 0.41, 11.0], "250 to 300": [9.6, 0.28, 8.2, 0.39, 15.9], "300 to 350": [8.8, 0.294, 7.5, 0.37, 20.5], "350 to 400": [8.3, 0.295, 6.7, 0.35, 12.7], "400 to 450": [7.4, 0.28, 5.2, 0.32, 9.1], "450 to 500": [6.3, 0.284, 4.2, 0.31, 7.1], "500 to 550": [5.0, 0.288, 3.1, 0.3, 4.5], "550 to 600": [3.7, 0.293, 2.1, 0.28, 2.6], "600 to 650": [2.6, 0.27, 1.2, 0.25, 1.6], "650 to 700": [2.8, 0.151, 0.7, 0.15, 1.1], "700 to 750": [1.5, 0.07, 0.1, 0.09, 0.7], "750 to 800": [0.2, 0.014, 0.0, 0.03, 0.1]}}, "dielectric_response": {"method": "Perturbation theory in r²SCAN+rVV10 by our DFT code, on a shifted 2×2×2 mesh, with the ions' part from the harmonic modes at Γ. One soft mode can dominate that part in a cell, so these are medians over every cell.", "known_error": "These weren't themselves checked against measurements. In 356 oxide cells both constants were a median 2% above those of a method in VASP, whose static constant erred by about 25% against measured oxides. That one was 1.6 to 1.8 times too high for five of nine films with much La or Zr, and only 0.4 to 0.6 of the four highest measured constants, those of Nb₂O₅, SrTa₂O₆, LaLuO₃ and a bismuth borate.", "electronic_dielectric_constant": 4.4, "static_dielectric_constant": 25.6, "mean_born_charges_e": {"La": 4.18, "O": -2.62, "Zr": 4.89}}, "run_times": ["r²SCAN+rVV10 relaxation, perturbation theory with a field and Allen–Feldman sums in our DFT code, 6 runs (100 to 103 atoms): 520 to 1,142 s each on 16 vCPUs (AMD EPYC)."]}